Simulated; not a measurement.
{"series": "Al(CH3)I* → Al(CH3)* + I*, on the clean faces of conductors", "what_changes": "the face", "about": "These values are gathered from the members' own records, and the series may have further members that aren't given here. A pair of members is compared in the methods that have both. The methods disagree on it if two put it in opposite orders, each by more than any stated margin, and it's otherwise too close to tell if one is within that margin. Signs are counted likewise. A percentage is null where the mean size is within the margin. Agreement between methods doesn't show that they're right.", "quantities": [{"quantity": "the reaction's energy, in eV", "methods_and_checks": ["Plane-wave PAW DFT. rev-vdW-DF2 made the structures and vibrations, from starts that learned potentials proposed, and r²SCAN+rVV10, optB88-vdW and RPBE are single points on those structures. optB88-vdW is close kin to rev-vdW-DF2, so their agreement shows little, and RPBE has no dispersion, so it binds large fragments too weakly. A star marks what is adsorbed. Each fragment is alone in its cell on a clean face, where a film that grows is crowded and rough. Energies are electronic, with no zero-point energy unless they say so. Against 9 binding energies of H, O and small molecules on Ru, Rh and Ir, derived from measurements, the mean absolute error was 0.33 eV (29% of the mean size) in rev-vdW-DF2, 0.49 (43%) in r²SCAN+rVV10, 0.33 (29%) in optB88-vdW and 0.29 (25%) in RPBE. In rev-vdW-DF2, all of them were too strong. RPBE's error is mostly that of NH₃ and two alkanes, which it binds too weakly or not at all. In rev-vdW-DF2, 7 differences between them of over 0.2 eV (0.61 on average) were 25% off, and 100% had the right sign. So rev-vdW-DF2 missed our pass mark (0.2 eV and 25%, with differences under 50% off and 85% right in sign). Trends between faces are barely tested. No measured case had a halogen, a precursor or a large ligand, or was on Mo or a compound. In all 26 whole reactions that were checked against tabulated enthalpies (of metal halides, carbonyls and RuO₄), all four methods put the way from the gaseous precursor to the film too far uphill, by a mean 1.6 to 1.9 eV a molecule (47% to 57% of the mean size). Their spread doesn't show this error, and how it's shared among the steps is unknown."], "members": [{"member": "Al₃Sc(111)", "rev-vdW-DF2": -0.13, "r²SCAN+rVV10": -0.2, "optB88-vdW": -0.11, "RPBE": -0.1}, {"member": "Al₃Ta(110)", "rev-vdW-DF2": 0.34, "r²SCAN+rVV10": 0.38, "optB88-vdW": 0.34, "RPBE": 0.24}, {"member": "Al₃Ti(110)", "rev-vdW-DF2": 0.11, "r²SCAN+rVV10": 0.1, "optB88-vdW": 0.12, "RPBE": 0.04}, {"member": "Cu(111)", "rev-vdW-DF2": -0.03, "r²SCAN+rVV10": -0.06, "optB88-vdW": -0.02, "RPBE": -0.06}, {"member": "D0₂₃-ZrAl₃(110)", "rev-vdW-DF2": -0.19, "r²SCAN+rVV10": -0.29, "optB88-vdW": -0.16, "RPBE": -0.28}, {"member": "Mo(110)", "note": "Al(CH3)I* has a pose 0.29 eV lower in rev-vdW-DF2 that counts as broken, though its Al–I distance is only 3.50 Å, so its energy depends on where a bond is taken to end.", "rev-vdW-DF2": -0.3, "r²SCAN+rVV10": -0.31, "optB88-vdW": -0.31, "RPBE": -0.35}, {"member": "Mo(111)", "rev-vdW-DF2": -0.57, "r²SCAN+rVV10": -0.67, "optB88-vdW": -0.55, "RPBE": -0.49}, {"member": "γ-TiAl(110)", "rev-vdW-DF2": -0.01, "r²SCAN+rVV10": 0.0, "optB88-vdW": 0.0, "RPBE": -0.03}, {"member": "η₂-CuAl(001)", "rev-vdW-DF2": -0.07, "r²SCAN+rVV10": 0.07, "optB88-vdW": -0.11, "RPBE": -0.14}, {"member": "θ-CuAl₂(001)", "rev-vdW-DF2": 0.19, "r²SCAN+rVV10": 0.01, "optB88-vdW": 0.32, "RPBE": 0.22}, {"member": "θ-CuAl₂(101)", "rev-vdW-DF2": -0.13, "r²SCAN+rVV10": -0.26, "optB88-vdW": -0.04, "RPBE": -0.19}], "agreement": {"margin": 0.05, "all methods but RPBE": {"on_each_member's_sign": {"agree": 6, "disagree": 1, "too_close_to_tell": 4}, "on_each_pair's_order": {"agree": 37, "disagree": 6, "too_close_to_tell": 12}}, "all methods": {"on_each_member's_sign": {"agree": 5, "disagree": 1, "too_close_to_tell": 5}, "on_each_pair's_order": {"agree": 36, "disagree": 6, "too_close_to_tell": 13}}, "r²SCAN+rVV10 against rev-vdW-DF2": {"on_each_member's_sign": {"agree": 7, "disagree": 1, "too_close_to_tell": 3}, "on_each_pair's_order": {"agree": 44, "disagree": 3, "too_close_to_tell": 8}, "mean_difference": -0.04, "mean_absolute_difference_as_percent_of_the_mean_size": 39.6, "mean_absolute_difference_in_changes_between_members_as_percent_of_their_mean_size": 36.8}, "optB88-vdW against rev-vdW-DF2": {"on_each_member's_sign": {"agree": 8, "disagree": 0, "too_close_to_tell": 3}, "on_each_pair's_order": {"agree": 45, "disagree": 1, "too_close_to_tell": 9}, "mean_difference": 0.0245, "mean_absolute_difference_as_percent_of_the_mean_size": 17.9, "mean_absolute_difference_in_changes_between_members_as_percent_of_their_mean_size": 17.7}, "RPBE against rev-vdW-DF2": {"on_each_member's_sign": {"agree": 8, "disagree": 0, "too_close_to_tell": 3}, "on_each_pair's_order": {"agree": 48, "disagree": 0, "too_close_to_tell": 7}, "mean_difference": -0.0318, "mean_absolute_difference_as_percent_of_the_mean_size": 30.4, "mean_absolute_difference_in_changes_between_members_as_percent_of_their_mean_size": 23.4}}}, {"quantity": "the barrier, as the rise from the reactants to the highest of them, the top and the products, in eV", "methods_and_checks": ["Plane-wave PAW DFT. rev-vdW-DF2 made the structures and vibrations, from starts that learned potentials proposed, and r²SCAN+rVV10, optB88-vdW and RPBE are single points on those structures. optB88-vdW is close kin to rev-vdW-DF2, so their agreement shows little, and RPBE has no dispersion, so it binds large fragments too weakly. A star marks what is adsorbed. Each fragment is alone in its cell on a clean face, where a film that grows is crowded and rough. Energies are electronic, with no zero-point energy unless they say so. Against 15 barriers of small molecules on Ru, Rh, Ir and NiAl, derived from measurements (three are those of functionals that match molecular beams, one of them RPBE), the mean absolute error was 0.41 eV (46% of the mean size) in rev-vdW-DF2, 0.50 (55%) in r²SCAN+rVV10, 0.35 (39%) in optB88-vdW and 0.16 (18%) in RPBE. On average rev-vdW-DF2 put the 7 from the gas 0.56 eV (77%) too low, the 5 splittings on the surface 0.29 eV (31%) too low and the 3 recombinations 0.28 eV (22%) too high. In rev-vdW-DF2, 29 differences between them of over 0.2 eV (0.87 on average) were 58% off, and 86% had the right sign. So rev-vdW-DF2 missed our pass mark (0.2 eV and 25%, with differences under 50% off and 85% right in sign). RPBE met it. Trends between faces are barely tested. No measured case had a halogen, a precursor or a large ligand, or was on Mo or a silicide. In all 26 whole reactions that were checked against tabulated enthalpies (of metal halides, carbonyls and RuO₄), all four methods put the way from the gaseous precursor to the film too far uphill, by a mean 1.6 to 1.9 eV a molecule (47% to 57% of the mean size). Their spread doesn't show this error, and how it's shared among the steps is unknown."], "members": [{"member": "Al₃Sc(111)", "rev-vdW-DF2": 0.05, "r²SCAN+rVV10": 0.05, "optB88-vdW": 0.07, "RPBE": 0.07}, {"member": "Al₃Ta(110)", "note": "On a rigid slab the saddle has no imaginary mode, so its lowest one is left out of the rates.", "rev-vdW-DF2": 0.34, "r²SCAN+rVV10": 0.38, "optB88-vdW": 0.34, "RPBE": 0.25}, {"member": "Al₃Ti(110)", "rev-vdW-DF2": 0.11, "r²SCAN+rVV10": 0.1, "optB88-vdW": 0.12, "RPBE": 0.04}, {"member": "Cu(111)", "rev-vdW-DF2": 0.06, "r²SCAN+rVV10": 0.06, "optB88-vdW": 0.06, "RPBE": 0.06}, {"member": "D0₂₃-ZrAl₃(110)", "note": "In DFT a rough band between a minimum of the reactants and one of the products showed no saddle above both, so the top is the highest minimum on it.", "rev-vdW-DF2": 0.0, "r²SCAN+rVV10": 0.0, "optB88-vdW": 0.0, "RPBE": 0.0}, {"member": "Mo(110)", "note": "The Al–I distance is already 3.50 Å in the minimum before this saddle, which is past what counts as a bond. Al(CH3)I* has a pose 0.29 eV lower in rev-vdW-DF2 that counts as broken, though its Al–I distance is only 3.50 Å, so its energy depends on where a bond is taken to end.", "rev-vdW-DF2": 0.0, "r²SCAN+rVV10": 0.01, "optB88-vdW": 0.0, "RPBE": 0.0}, {"member": "Mo(111)", "note": "On the lowest proposed path DFT found no saddle, and its start relaxed straight to the products.", "rev-vdW-DF2": 0.0, "r²SCAN+rVV10": 0.0, "optB88-vdW": 0.03, "RPBE": 0.1}, {"member": "γ-TiAl(110)", "rev-vdW-DF2": 0.01, "r²SCAN+rVV10": 0.02, "optB88-vdW": 0.01, "RPBE": 0.03}, {"member": "η₂-CuAl(001)", "note": "On a rigid slab the saddle has no imaginary mode, so its lowest one is left out of the rates.", "rev-vdW-DF2": 0.22, "r²SCAN+rVV10": 0.25, "optB88-vdW": 0.24, "RPBE": 0.24}, {"member": "θ-CuAl₂(001)", "rev-vdW-DF2": 0.3, "r²SCAN+rVV10": 0.43, "optB88-vdW": 0.32, "RPBE": 0.24}, {"member": "θ-CuAl₂(101)", "rev-vdW-DF2": 0.21, "r²SCAN+rVV10": 0.11, "optB88-vdW": 0.23, "RPBE": 0.25}], "agreement": {"margin": 0.05, "all methods but RPBE": {"on_each_member's_sign": {"agree": 6, "disagree": 0, "too_close_to_tell": 5}, "on_each_pair's_order": {"agree": 35, "disagree": 0, "too_close_to_tell": 20}}, "all methods": {"on_each_member's_sign": {"agree": 5, "disagree": 0, "too_close_to_tell": 6}, "on_each_pair's_order": {"agree": 27, "disagree": 1, "too_close_to_tell": 27}}, "r²SCAN+rVV10 against rev-vdW-DF2": {"on_each_member's_sign": {"agree": 6, "disagree": 0, "too_close_to_tell": 5}, "on_each_pair's_order": {"agree": 36, "disagree": 0, "too_close_to_tell": 19}, "mean_difference": 0.01, "mean_absolute_difference_as_percent_of_the_mean_size": 25.4, "mean_absolute_difference_in_changes_between_members_as_percent_of_their_mean_size": 36.6}, "optB88-vdW against rev-vdW-DF2": {"on_each_member's_sign": {"agree": 6, "disagree": 0, "too_close_to_tell": 5}, "on_each_pair's_order": {"agree": 38, "disagree": 0, "too_close_to_tell": 17}, "mean_difference": 0.0109, "mean_absolute_difference_as_percent_of_the_mean_size": 9.2, "mean_absolute_difference_in_changes_between_members_as_percent_of_their_mean_size": 8.7}, "RPBE against rev-vdW-DF2": {"on_each_member's_sign": {"agree": 5, "disagree": 0, "too_close_to_tell": 6}, "on_each_pair's_order": {"agree": 30, "disagree": 1, "too_close_to_tell": 24}, "mean_difference": -0.00182, "mean_absolute_difference_as_percent_of_the_mean_size": 32.3, "mean_absolute_difference_in_changes_between_members_as_percent_of_their_mean_size": 42.0}}}]}